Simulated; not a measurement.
{"formula": "PrOs4Sb12", "space_group": "Im-3", "property": "electric field gradients and quadrupole couplings", "method": {"name": "r²SCAN", "program": "our DFT code", "known_error": "These runs use's own PAW data, which differ from the ground state's."}, "notes": ["The gradients are for atoms at rest. Vzz is the tensor's principal value of largest size. A coupling is the size of eQVzz/h, for the isotope's tabulated quadrupole moment Q (Stone, IAEA, INDC(NDS)-0833, 2021).", "Spin–orbit coupling is left out, which can move the gradients at and beside Os and Sb. In our tests it moved some heavy elements' by next to nothing, and Bi's in Bi₂Se₃ by over half.", "We haven't compared a gradient at Os with measurement, so the known error doesn't cover it.", "In our tests on five metals of lanthanides with 4f in the core, each relaxed in both codes, our DFT code's and VASP's gradients at atoms other than the lanthanide and Pt differed by up to a quarter, and small ones and their asymmetries by more.", "Any hyperfine field from the 4f moments of Pr is left out.", "The remaining notes are on the crystal's structure and ground state.", "Pr is calculated as trivalent, with its 4f electrons held in the core, so their moment and levels are left out. Its PAW file is pslibrary's, regenerated with an added f projector that was set by agreement with VASP.", "The ground state's values with spin–orbit coupling are our DFT code's without it, plus the changes that VASP finds in r²SCAN, since our DFT code can't add it with our PAW files that hold 4f electrons in the core."], "caution": "Some of these results are doubtful; see the notes after them.", "structure": {"cell": {"a": 9.365}, "sites": [["Pr", "2a", 0, 0, 0], ["Os", "8c", 0.25, 0.25, 0.25], ["Sb", "24g", 0, 0.1567, 0.34]], "relaxed_in": "r²SCAN", "starting_structure": "a calculated one from the Materials Project"}, "values": {"sites": {"Pr": {"Vzz_1e21_V_per_m2": 0.0}, "Os": {"Vzz_1e21_V_per_m2": 13.8, "asymmetry": 0.0, "Vzz_axis": "along ⟨111⟩", "isotope": "189Os", "quadrupole_coupling_size_MHz": 288, "highest_NQR_line_MHz": 144}, "Sb": {"Vzz_1e21_V_per_m2": -21.2, "asymmetry": 0.46, "isotope": "121Sb", "quadrupole_coupling_size_MHz": 278, "highest_NQR_line_MHz": 80.3}}}, "ground_state": {"method": "r²SCAN", "program": "our DFT code", "energy_above_hull_meV_per_atom": 0, "magnetic_order_without_4f_moments": "none"}, "notes_on_the_results": {"notes": ["Among the atoms of Os, Vzz lies along 4 different directions.", "By Löwdin's projections in our DFT code, Os's d orbitals hold 7.36 electrons, and dxy + dx²−y² − (dxz + dyz)/2 − dz² is +0.08, with z along the axis of Vzz. These counts move charge from anions to cations, so they compare only between sites with like neighbours, and to about 0.03 electron. A positive imbalance makes Vzz more positive, but uneven p orbitals, which aren't counted, often outweigh it.", "At Sb, a coarser mesh of k-points may change the gradient by up to a quarter, or by 0.04 × 10²¹ V/m² where it is small.", "The remaining notes are on the crystal's structure and ground state.", "The ground state's Fermi level lies about 0.6 eV below a gap of about 0.4 eV, with 1 hole between them for every 17 atoms."]}, "run_times": {"this_property": ["Our DFT code, r²SCAN single point with electric field gradients (17 atoms, 8×8×8 k-mesh): 88 s on 4 vCPUs (Intel Xeon).", "Our DFT code, r²SCAN single point with electric field gradients on a coarser k-mesh as a check (17 atoms, 6×6×6 k-mesh): 60 s on 4 vCPUs (Intel Xeon).", "Our DFT code, r²SCAN single point (17 atoms, 6×6×6 k-mesh): 36 s on 4 vCPUs (AMD EPYC).", "Together these used 12 vCPU-minutes."]}}